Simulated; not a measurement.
{"material": "amorphous La₀.₉Ca₀.₁O₁.₄₅ on GaN", "family": "amorphous insulators on GaN and silicon carbide", "design": {"channel": "GaN", "host": "La", "guest": "Ca", "share": 0.1, "nitrogen": 0}, "what": "one periodic stack of amorphous La₀.₉Ca₀.₁O₁.₄₅ and GaN(0001), with two interfaces", "formula": "Ca4Ga120La36H18N120O67", "method": "Quenched from the melt with the learned potential PET-MAD, and partly relaxed in r²SCAN with the channel's inner planes held. The barriers use this stack's line-up, HSE06 edges for the channel, and dielectric-dependent PBE0 edges for the vibrating glass. The channel is two mirrored halves, whose backs are capped with hydrogen and face each other across a gap.", "check_against_measurements": {"summary": "Barriers for holes were compared with 18 photoemission values from three groups, mostly of simple oxides on GaN. A change of insulator within one group's values was 0.63 eV off, against 1.03 eV for predicting no change, but among the metal oxides alone it was hardly better than predicting no change. Barriers for electrons failed the same check (1.6 eV off, no better than no change), and oxynitrides, the interface's own dipole and the other properties are unchecked.", "properties": {"barrier for holes": {"bar": "missed, with an error in a change of 0.63 eV, where 0.5 was allowed and predicting no change gives 1.03", "least_change_taken_as_resolved": "0.65 eV"}}, "failed": {"barrier for electrons": "an error in a change of 1.63 eV, against a bar of 0.50 and 1.60 for predicting no change"}}, "known_limit": "Against 12 measured cases on GaN and SiC, ten of this method's conduction edges were within about 0.8 eV, as often high as low. MgO's was about 3 eV too low, and that of an oxide of Al and Ti 1.5 eV too high. So a change in the barrier for electrons between insulators was no better than predicting none.", "caveats": ["By our own rule, a cell is partly crystallised if its cations' strongest Bragg peak is over half a perfect crystal's. Glassy ones have 0.15 to 0.4 of it, and some lie between.", "The hybrid's gaps of these glasses can miss those of real films by about 2 eV either way. Silica's is 9.9 eV against a measured 8.9 (Afanas'ev and Stesmans, 2000), and MgO's barriers on GaN are 2.3 eV for holes and 0.1 for electrons, against a measured 1.2 and 2.8 (Supardan and colleagues, 2019)."], "against_photoemission": "This very pair wasn't compared. In the check's La₂O₃ on GaN, the barrier for holes is 0.97 eV below one group's measured value. This design may miss by another amount.", "quench_ps": 13.8, "partly_crystallised": false, "strongest_bragg_peak_of_the_cations": 0.371, "barriers_ev": {"electrons": 1.399, "holes": 0.213}, "r2scan_gap_at_one_k_point_ev": 2.035, "largest_force_left_ev_angstrom": 0.366, "structure_from_learned_potential": {"lattice_angstrom": [[9.567, 5.524, 0.0], [-9.567, 5.524, 0.0], [0.0, 0.0, 49.341]], "sites_fractional": [["Ga", 0.0034, 0.5045, 0.5709], ["Ga", 0.1718, 0.8362, 0.5589], ["Ga", 0.0061, 0.0055, 0.5582], ["Ga", 0.1747, 0.3371, 0.5696], ["Ga", 0.3446, 0.6635, 0.5694], ["Ga", 0.3297, 0.1602, 0.5699], ["Ga", 0.5042, 0.498, 0.569], ["Ga", 0.6686, 0.834, 0.5683], ["Ga", 0.498, 0.9933, 0.5705], ["Ga", 0.6655, 0.3308, 0.5696], ["Ga", 0.838, 0.6743, 0.5702], ["Ga", 0.8406, 0.1713, 0.5705], ["N", 0.1734, 0.6681, 0.5564], ["N", 0.3387, 0.0019, 0.5542], ["N", 0.1722, 0.171, 0.554], ["N", 0.3392, 0.499, 0.555], ["N", 0.5035, 0.8329, 0.5552], ["N", 0.498, 0.3275, 0.5561], ["N", 0.6713, 0.6683, 0.5557], ["N", 0.8366, 0.0029, 0.5553], ["N", 0.6688, 0.1635, 0.5573], ["N", 0.8349, 0.5033, 0.5572], ["N", 0.0035, 0.8355, 0.5538], ["N", 0.0051, 0.3386, 0.5567], ["Ga", 0.1675, 0.6631, 0.5155], ["Ga", 0.3375, 0.0036, 0.5148], ["Ga", 0.1709, 0.1709, 0.5146], ["Ga", 0.3346, 0.4999, 0.516], ["Ga", 0.4999, 0.8333, 0.5161], ["Ga", 0.5004, 0.3332, 0.5166], ["Ga", 0.6666, 0.6663, 0.5163], ["Ga", 0.8302, 0.0005, 0.515], ["Ga", 0.6669, 0.1664, 0.5171], ["Ga", 0.8332, 0.4998, 0.517], ["Ga", 0.9979, 0.8309, 0.5135], ["Ga", 0.0006, 0.3338, 0.5169], ["N", 0.0, 0.5, 0.503], ["N", 0.1667, 0.8333, 0.503], ["N", 0.0, 0.0, 0.503], ["N", 0.1667, 0.3333, 0.503], ["N", 0.3333, 0.6667, 0.503], ["N", 0.3333, 0.1667, 0.503], ["N", 0.5, 0.5, 0.503], ["N", 0.6667, 0.8333, 0.503], ["N", 0.5, 0.0, 0.503], ["N", 0.6667, 0.3333, 0.503], ["N", 0.8333, 0.6667, 0.503], ["N", 0.8333, 0.1667, 0.503], ["Ga", 0.0, 0.5, 0.4634], ["Ga", 0.1667, 0.8333, 0.4634], ["Ga", 0.0, 0.0, 0.4634], ["Ga", 0.1667, 0.3333, 0.4634], ["Ga", 0.3333, 0.6667, 0.4634], ["Ga", 0.3333, 0.1667, 0.4634], ["Ga", 0.5, 0.5, 0.4634], ["Ga", 0.6667, 0.8333, 0.4634], ["Ga", 0.5, 0.0, 0.4634], ["Ga", 0.6667, 0.3333, 0.4634], ["Ga", 0.8333, 0.6667, 0.4634], ["Ga", 0.8333, 0.1667, 0.4634], ["N", 0.1667, 0.6667, 0.4504], ["N", 0.3333, 1.0, 0.4504], ["N", 0.1667, 0.1667, 0.4504], ["N", 0.3333, 0.5, 0.4504], ["N", 0.5, 0.8333, 0.4504], ["N", 0.5, 0.3333, 0.4504], ["N", 0.6667, 0.6667, 0.4504], ["N", 0.8333, 1.0, 0.4504], ["N", 0.6667, 0.1667, 0.4504], ["N", 0.8333, 0.5, 0.4504], ["N", 0.0, 0.8333, 0.4504], ["N", 1.0, 0.3333, 0.4504], ["Ga", 0.1667, 0.6667, 0.4107], ["Ga", 0.3333, 1.0, 0.4107], ["Ga", 0.1667, 0.1667, 0.4107], ["Ga", 0.3333, 0.5, 0.4107], ["Ga", 0.5, 0.8333, 0.4107], ["Ga", 0.5, 0.3333, 0.4107], ["Ga", 0.6667, 0.6667, 0.4107], ["Ga", 0.8333, 1.0, 0.4107], ["Ga", 0.6667, 0.1667, 0.4107], ["Ga", 0.8333, 0.5, 0.4107], ["Ga", 0.0, 0.8333, 0.4107], ["Ga", 1.0, 0.3333, 0.4107], ["N", 0.0, 0.5, 0.3978], ["N", 0.1667, 0.8333, 0.3978], ["N", 0.0, 0.0, 0.3978], ["N", 0.1667, 0.3333, 0.3978], ["N", 0.3333, 0.6667, 0.3978], ["N", 0.3333, 0.1667, 0.3978], ["N", 0.5, 0.5, 0.3978], ["N", 0.6667, 0.8333, 0.3978], ["N", 0.5, 0.0, 0.3978], ["N", 0.6667, 0.3333, 0.3978], ["N", 0.8333, 0.6667, 0.3978], ["N", 0.8333, 0.1667, 0.3978], ["Ga", 0.0, 0.5, 0.3581], ["Ga", 0.1667, 0.8333, 0.3581], ["Ga", 0.0, 0.0, 0.3581], ["Ga", 0.1667, 0.3333, 0.3581], ["Ga", 0.3333, 0.6667, 0.3581], ["Ga", 0.3333, 0.1667, 0.3581], ["Ga", 0.5, 0.5, 0.3581], ["Ga", 0.6667, 0.8333, 0.3581], ["Ga", 0.5, 0.0, 0.3581], ["Ga", 0.6667, 0.3333, 0.3581], ["Ga", 0.8333, 0.6667, 0.3581], ["Ga", 0.8333, 0.1667, 0.3581], ["N", 0.1667, 0.6667, 0.3451], ["N", 0.3333, 1.0, 0.3451], ["N", 0.1667, 0.1667, 0.3451], ["N", 0.3333, 0.5, 0.3451], ["N", 0.5, 0.8333, 0.3451], ["N", 0.5, 0.3333, 0.3451], ["N", 0.6667, 0.6667, 0.3451], ["N", 0.8333, 1.0, 0.3451], ["N", 0.6667, 0.1667, 0.3451], ["N", 0.8333, 0.5, 0.3451], ["N", 0.0, 0.8333, 0.3451], ["N", 1.0, 0.3333, 0.3451], ["H", 0.3333, 1.0, 0.3245], ["H", 0.1667, 0.1667, 0.3245], ["H", 0.3333, 0.5, 0.3245], ["H", 0.5, 0.8333, 0.3245], ["H", 0.6667, 0.6667, 0.3245], ["H", 0.6667, 0.1667, 0.3245], ["H", 0.8333, 0.5, 0.3245], ["H", 0.0, 0.8333, 0.3245], ["H", 1.0, 0.3333, 0.3245], ["Ga", 0.9936, 0.4936, 0.9974], ["Ga", 0.1647, 0.8252, 0.0003], ["Ga", 0.0056, 0.9979, 0.9991], ["Ga", 0.1601, 0.3286, 0.9978], ["Ga", 0.3371, 0.6647, 0.9974], ["Ga", 0.3335, 0.1755, 0.9983], ["Ga", 0.5064, 0.505, 0.9989], ["Ga", 0.6731, 0.8403, 0.9978], ["Ga", 0.4986, 0.0069, 0.9986], ["Ga", 0.6647, 0.3335, 0.0101], ["Ga", 0.8352, 0.6691, 0.0109], ["Ga", 0.8384, 0.1668, 0.0021], ["N", 0.1657, 0.6584, 0.0119], ["N", 0.3295, 0.0023, 0.0116], ["N", 0.166, 0.1672, 0.0128], ["N", 0.3346, 0.4967, 0.0113], ["N", 0.5026, 0.8382, 0.0109], ["N", 0.4997, 0.3369, 0.0137], ["N", 0.6681, 0.6717, 0.0137], ["N", 0.8386, 0.9992, 0.0132], ["N", 0.6679, 0.1675, 0.014], ["N", 0.8339, 0.5004, 0.0147], ["N", 0.0041, 0.8332, 0.0146], ["N", 0.0009, 0.3362, 0.0134], ["Ga", 0.1672, 0.665, 0.0518], ["Ga", 0.3331, 0.0008, 0.0518], ["Ga", 0.1664, 0.1674, 0.0521], ["Ga", 0.3321, 0.4993, 0.0515], ["Ga", 0.4998, 0.8335, 0.0514], ["Ga", 0.4962, 0.3334, 0.0538], ["Ga", 0.6633, 0.6675, 0.0538], ["Ga", 0.8342, 0.999, 0.0525], ["Ga", 0.6666, 0.1632, 0.054], ["Ga", 0.8363, 0.4998, 0.0552], ["Ga", 0.0043, 0.8375, 0.0542], ["Ga", 0.0015, 0.3343, 0.0525], ["N", 0.0, 0.5, 0.0656], ["N", 0.1667, 0.8333, 0.0656], ["N", 0.0, 0.0, 0.0656], ["N", 0.1667, 0.3333, 0.0656], ["N", 0.3333, 0.6667, 0.0656], ["N", 0.3333, 0.1667, 0.0656], ["N", 0.5, 0.5, 0.0656], ["N", 0.6667, 0.8333, 0.0656], ["N", 0.5, 0.0, 0.0656], ["N", 0.6667, 0.3333, 0.0656], ["N", 0.8333, 0.6667, 0.0656], ["N", 0.8333, 0.1667, 0.0656], ["Ga", 0.0, 0.5, 0.1053], ["Ga", 0.1667, 0.8333, 0.1053], ["Ga", 0.0, 0.0, 0.1053], ["Ga", 0.1667, 0.3333, 0.1053], ["Ga", 0.3333, 0.6667, 0.1053], ["Ga", 0.3333, 0.1667, 0.1053], ["Ga", 0.5, 0.5, 0.1053], ["Ga", 0.6667, 0.8333, 0.1053], ["Ga", 0.5, 0.0, 0.1053], ["Ga", 0.6667, 0.3333, 0.1053], ["Ga", 0.8333, 0.6667, 0.1053], ["Ga", 0.8333, 0.1667, 0.1053], ["N", 0.1667, 0.6667, 0.1182], ["N", 0.3333, 1.0, 0.1182], ["N", 0.1667, 0.1667, 0.1182], ["N", 0.3333, 0.5, 0.1182], ["N", 0.5, 0.8333, 0.1182], ["N", 0.5, 0.3333, 0.1182], ["N", 0.6667, 0.6667, 0.1182], ["N", 0.8333, 1.0, 0.1182], ["N", 0.6667, 0.1667, 0.1182], ["N", 0.8333, 0.5, 0.1182], ["N", 0.0, 0.8333, 0.1182], ["N", 1.0, 0.3333, 0.1182], ["Ga", 0.1667, 0.6667, 0.1579], ["Ga", 0.3333, 1.0, 0.1579], ["Ga", 0.1667, 0.1667, 0.1579], ["Ga", 0.3333, 0.5, 0.1579], ["Ga", 0.5, 0.8333, 0.1579], ["Ga", 0.5, 0.3333, 0.1579], ["Ga", 0.6667, 0.6667, 0.1579], ["Ga", 0.8333, 1.0, 0.1579], ["Ga", 0.6667, 0.1667, 0.1579], ["Ga", 0.8333, 0.5, 0.1579], ["Ga", 0.0, 0.8333, 0.1579], ["Ga", 1.0, 0.3333, 0.1579], ["N", 0.0, 0.5, 0.1709], ["N", 0.1667, 0.8333, 0.1709], ["N", 0.0, 0.0, 0.1709], ["N", 0.1667, 0.3333, 0.1709], ["N", 0.3333, 0.6667, 0.1709], ["N", 0.3333, 0.1667, 0.1709], ["N", 0.5, 0.5, 0.1709], ["N", 0.6667, 0.8333, 0.1709], ["N", 0.5, 0.0, 0.1709], ["N", 0.6667, 0.3333, 0.1709], ["N", 0.8333, 0.6667, 0.1709], ["N", 0.8333, 0.1667, 0.1709], ["Ga", 0.0, 0.5, 0.2106], ["Ga", 0.1667, 0.8333, 0.2106], ["Ga", 0.0, 0.0, 0.2106], ["Ga", 0.1667, 0.3333, 0.2106], ["Ga", 0.3333, 0.6667, 0.2106], ["Ga", 0.3333, 0.1667, 0.2106], ["Ga", 0.5, 0.5, 0.2106], ["Ga", 0.6667, 0.8333, 0.2106], ["Ga", 0.5, 0.0, 0.2106], ["Ga", 0.6667, 0.3333, 0.2106], ["Ga", 0.8333, 0.6667, 0.2106], ["Ga", 0.8333, 0.1667, 0.2106], ["N", 0.1667, 0.6667, 0.2235], ["N", 0.3333, 1.0, 0.2235], ["N", 0.1667, 0.1667, 0.2235], ["N", 0.3333, 0.5, 0.2235], ["N", 0.5, 0.8333, 0.2235], ["N", 0.5, 0.3333, 0.2235], ["N", 0.6667, 0.6667, 0.2235], ["N", 0.8333, 1.0, 0.2235], ["N", 0.6667, 0.1667, 0.2235], ["N", 0.8333, 0.5, 0.2235], ["N", 0.0, 0.8333, 0.2235], ["N", 1.0, 0.3333, 0.2235], ["H", 0.3333, 1.0, 0.2442], ["H", 0.1667, 0.1667, 0.2442], ["H", 0.3333, 0.5, 0.2442], ["H", 0.5, 0.8333, 0.2442], ["H", 0.6667, 0.6667, 0.2442], ["H", 0.6667, 0.1667, 0.2442], ["H", 0.8333, 0.5, 0.2442], ["H", 0.0, 0.8333, 0.2442], ["H", 1.0, 0.3333, 0.2442], ["O", 0.5087, 0.0502, 0.9623], ["La", 0.0904, 0.6768, 0.8136], ["La", 0.9408, 0.7794, 0.8741], ["O", 0.4607, 0.9631, 0.6063], ["O", 0.7463, 0.0628, 0.8186], ["O", 0.0138, 0.413, 0.8229], ["La", 0.9556, 0.0358, 0.8105], ["O", 0.6909, 0.0635, 0.6697], ["La", 0.1728, 0.1639, 0.874], ["O", 0.8234, 0.821, 0.9113], ["O", 0.6537, 0.5786, 0.7416], ["O", 0.3834, 0.3617, 0.8924], ["O", 0.2052, 0.5941, 0.7776], ["La", 0.0449, 0.3444, 0.6337], ["O", 0.1552, 0.9779, 0.8974], ["O", 0.8811, 0.5907, 0.8393], ["O", 0.3544, 0.6544, 0.6062], ["La", 0.6897, 0.6809, 0.6973], ["O", 0.8737, 0.2075, 0.7186], ["O", 0.0054, 0.2147, 0.8925], ["O", 0.2514, 0.5321, 0.903], ["O", 0.0093, 0.2104, 0.7735], ["O", 0.0174, 0.9711, 0.9627], ["La", 0.5322, 0.8467, 0.8125], ["La", 0.9179, 0.0705, 0.9366], ["O", 0.2407, 0.6381, 0.8471], ["O", 0.886, 0.4971, 0.7197], ["O", 0.1947, 0.2164, 0.8261], ["O", 0.336, 0.86, 0.9172], ["O", 0.5266, 0.4999, 0.6058], ["La", 0.7317, 0.2721, 0.6934], ["O", 0.9047, 0.5853, 0.7799], ["La", 0.7772, 0.298, 0.8182], ["La", 0.2553, 0.0005, 0.9404], ["La", 0.6856, 0.592, 0.8196], ["O", 0.3491, 0.6598, 0.9602], ["O", 0.0592, 0.659, 0.8923], ["La", 0.8824, 0.766, 0.7586], ["O", 0.8589, 0.1648, 0.6077], ["Ca", 0.5266, 0.8804, 0.9402], ["La", 0.7523, 0.0564, 0.7516], ["O", 0.8284, 0.1636, 0.9656], ["O", 0.6886, 0.8486, 0.6052], ["O", 0.1419, 0.8802, 0.8398], ["La", 0.7687, 0.0613, 0.8722], ["O", 0.0852, 0.983, 0.7752], ["La", 0.3784, 0.9522, 0.7549], ["La", 0.3739, 0.6214, 0.7418], ["La", 0.7699, 0.6793, 0.9443], ["O", 0.3808, 0.1697, 0.7607], ["La", 0.3359, 0.111, 0.8156], ["O", 0.6568, 0.3231, 0.607], ["O", 0.5062, 0.7166, 0.6979], ["O", 0.3211, 0.4063, 0.765], ["Ca", 0.2534, 0.7716, 0.6189], ["O", 0.0233, 0.146, 0.6551], ["O", 0.5325, 0.8587, 0.8625], ["O", 0.269, 0.7483, 0.6616], ["O", 0.6437, 0.5911, 0.8648], ["La", 0.2332, 0.4398, 0.8067], ["O", 0.2911, 0.1164, 0.6052], ["O", 0.6975, 0.4382, 0.9195], ["O", 0.1425, 0.7961, 0.9637], ["O", 0.5833, 0.3492, 0.8073], ["O", 0.4138, 0.1347, 0.859], ["La", 0.0996, 0.6064, 0.6936], ["O", 0.188, 0.3247, 0.6056], ["La", 0.3067, 0.8795, 0.8724], ["O", 0.467, 0.6041, 0.8225], ["O", 0.5281, 0.8554, 0.764], ["La", 0.0416, 0.4604, 0.8725], ["La", 0.9138, 0.9647, 0.6249], ["O", 0.286, 0.7875, 0.7214], ["La", 0.5933, 0.3661, 0.8795], ["O", 0.5629, 0.0709, 0.7239], ["Ca", 0.8674, 0.0443, 0.6877], ["La", 0.3394, 0.4179, 0.9379], ["La", 0.6044, 0.3633, 0.7601], ["La", 0.4377, 0.6176, 0.8708], ["O", 0.5534, 0.2161, 0.6597], ["O", 0.6214, 0.5311, 0.6586], ["O", 0.1367, 0.3121, 0.9608], ["La", 0.1521, 0.6288, 0.9353], ["O", 0.8414, 0.9028, 0.7254], ["O", 0.6986, 0.8417, 0.961], ["O", 0.9148, 0.4347, 0.662], ["O", 0.3471, 0.216, 0.9618], ["La", 0.8084, 0.5217, 0.6315], ["Ca", 0.6463, 0.1233, 0.6281], ["La", 0.7163, 0.2571, 0.943], ["O", 0.5491, 0.5282, 0.9626], ["O", 0.7815, 0.2836, 0.8653], ["La", 0.4373, 0.2881, 0.6332], ["O", 0.7806, 0.8084, 0.7956], ["O", 0.9363, 0.473, 0.9618], ["La", 0.9807, 0.4255, 0.7539], ["O", 0.0166, 0.5314, 0.6077], ["O", 0.164, 0.483, 0.7196], ["O", 0.8813, 0.7258, 0.606], ["O", 0.7854, 0.8417, 0.6596], ["La", 0.542, 0.6751, 0.633], ["O", 0.7055, 0.0741, 0.9165], ["La", 0.4683, 0.9017, 0.687], ["O", 0.7453, 0.259, 0.7693], ["O", 0.3764, 0.9289, 0.8033], ["O", 0.931, 0.9808, 0.8558], ["La", 0.1755, 0.1899, 0.7496]]}, "structure_after_r2scan": {"lattice_angstrom": [[9.567, 5.524, 0.0], [-9.567, 5.524, 0.0], [0.0, 0.0, 49.341]], "sites_fractional": [["Ga", 0.9983, 0.501, 0.5711], ["Ga", 0.17, 0.8369, 0.5593], ["Ga", 0.0047, 0.0047, 0.5594], ["Ga", 0.1716, 0.3357, 0.5707], ["Ga", 0.3408, 0.6624, 0.5704], ["Ga", 0.326, 0.1582, 0.5695], ["Ga", 0.5023, 0.4968, 0.5697], ["Ga", 0.665, 0.8313, 0.5687], ["Ga", 0.4919, 0.989, 0.5702], ["Ga", 0.66, 0.3268, 0.5703], ["Ga", 0.8363, 0.673, 0.5699], ["Ga", 0.8357, 0.1683, 0.5705], ["N", 0.1697, 0.6671, 0.5567], ["N", 0.3362, 0.0016, 0.5536], ["N", 0.1691, 0.1711, 0.5541], ["N", 0.3364, 0.4979, 0.5557], ["N", 0.5, 0.8297, 0.5552], ["N", 0.495, 0.3264, 0.5562], ["N", 0.6689, 0.6667, 0.5557], ["N", 0.8341, 0.0005, 0.5555], ["N", 0.6643, 0.1609, 0.5572], ["N", 0.8301, 0.5, 0.5573], ["N", 0.0013, 0.8347, 0.5535], ["N", 0.002, 0.3361, 0.5568], ["Ga", 0.1673, 0.663, 0.516], ["Ga", 0.3371, 0.0034, 0.5147], ["Ga", 0.1703, 0.1709, 0.515], ["Ga", 0.3342, 0.4997, 0.5167], ["Ga", 0.4994, 0.8327, 0.5164], ["Ga", 0.5, 0.3332, 0.5169], ["Ga", 0.6661, 0.6661, 0.5166], ["Ga", 0.8302, 0.0003, 0.5154], ["Ga", 0.6661, 0.1661, 0.5173], ["Ga", 0.8323, 0.4992, 0.5173], ["Ga", 0.9978, 0.8312, 0.5137], ["Ga", 0.0005, 0.3335, 0.5173], ["N", 0.0, 0.5, 0.503], ["N", 0.1667, 0.8333, 0.503], ["N", 0.0, 0.0, 0.503], ["N", 0.1667, 0.3333, 0.503], ["N", 0.3333, 0.6667, 0.503], ["N", 0.3333, 0.1667, 0.503], ["N", 0.5, 0.5, 0.503], ["N", 0.6667, 0.8333, 0.503], ["N", 0.5, 0.0, 0.503], ["N", 0.6667, 0.3333, 0.503], ["N", 0.8333, 0.6667, 0.503], ["N", 0.8333, 0.1667, 0.503], ["Ga", 0.0, 0.5, 0.4634], ["Ga", 0.1667, 0.8333, 0.4634], ["Ga", 0.0, 0.0, 0.4634], ["Ga", 0.1667, 0.3333, 0.4634], ["Ga", 0.3333, 0.6667, 0.4634], ["Ga", 0.3333, 0.1667, 0.4634], ["Ga", 0.5, 0.5, 0.4634], ["Ga", 0.6667, 0.8333, 0.4634], ["Ga", 0.5, 0.0, 0.4634], ["Ga", 0.6667, 0.3333, 0.4634], ["Ga", 0.8333, 0.6667, 0.4634], ["Ga", 0.8333, 0.1667, 0.4634], ["N", 0.1667, 0.6667, 0.4504], ["N", 0.3333, 1.0, 0.4504], ["N", 0.1667, 0.1667, 0.4504], ["N", 0.3333, 0.5, 0.4504], ["N", 0.5, 0.8333, 0.4504], ["N", 0.5, 0.3333, 0.4504], ["N", 0.6667, 0.6667, 0.4504], ["N", 0.8333, 1.0, 0.4504], ["N", 0.6667, 0.1667, 0.4504], ["N", 0.8333, 0.5, 0.4504], ["N", 0.0, 0.8333, 0.4504], ["N", 1.0, 0.3333, 0.4504], ["Ga", 0.1667, 0.6667, 0.4107], ["Ga", 0.3333, 1.0, 0.4107], ["Ga", 0.1667, 0.1667, 0.4107], ["Ga", 0.3333, 0.5, 0.4107], ["Ga", 0.5, 0.8333, 0.4107], ["Ga", 0.5, 0.3333, 0.4107], ["Ga", 0.6667, 0.6667, 0.4107], ["Ga", 0.8333, 1.0, 0.4107], ["Ga", 0.6667, 0.1667, 0.4107], ["Ga", 0.8333, 0.5, 0.4107], ["Ga", 0.0, 0.8333, 0.4107], ["Ga", 1.0, 0.3333, 0.4107], ["N", 0.0, 0.5, 0.3978], ["N", 0.1667, 0.8333, 0.3978], ["N", 0.0, 0.0, 0.3978], ["N", 0.1667, 0.3333, 0.3978], ["N", 0.3333, 0.6667, 0.3978], ["N", 0.3333, 0.1667, 0.3978], ["N", 0.5, 0.5, 0.3978], ["N", 0.6667, 0.8333, 0.3978], ["N", 0.5, 0.0, 0.3978], ["N", 0.6667, 0.3333, 0.3978], ["N", 0.8333, 0.6667, 0.3978], ["N", 0.8333, 0.1667, 0.3978], ["Ga", 0.0, 0.5, 0.3581], ["Ga", 0.1667, 0.8333, 0.3581], ["Ga", 0.0, 0.0, 0.3581], ["Ga", 0.1667, 0.3333, 0.3581], ["Ga", 0.3333, 0.6667, 0.3581], ["Ga", 0.3333, 0.1667, 0.3581], ["Ga", 0.5, 0.5, 0.3581], ["Ga", 0.6667, 0.8333, 0.3581], ["Ga", 0.5, 0.0, 0.3581], ["Ga", 0.6667, 0.3333, 0.3581], ["Ga", 0.8333, 0.6667, 0.3581], ["Ga", 0.8333, 0.1667, 0.3581], ["N", 0.1667, 0.6667, 0.3451], ["N", 0.3333, 1.0, 0.3451], ["N", 0.1667, 0.1667, 0.3451], ["N", 0.3333, 0.5, 0.3451], ["N", 0.5, 0.8333, 0.3451], ["N", 0.5, 0.3333, 0.3451], ["N", 0.6667, 0.6667, 0.3451], ["N", 0.8333, 1.0, 0.3451], ["N", 0.6667, 0.1667, 0.3451], ["N", 0.8333, 0.5, 0.3451], ["N", 0.0, 0.8333, 0.3451], ["N", 1.0, 0.3333, 0.3451], ["H", 0.3333, 1.0, 0.3245], ["H", 0.1667, 0.1667, 0.3245], ["H", 0.3333, 0.5, 0.3245], ["H", 0.5, 0.8333, 0.3245], ["H", 0.6667, 0.6667, 0.3245], ["H", 0.6667, 0.1667, 0.3245], ["H", 0.8333, 0.5, 0.3245], ["H", 0.0, 0.8333, 0.3245], ["H", 1.0, 0.3333, 0.3245], ["Ga", 0.9863, 0.4926, 0.9973], ["Ga", 0.1616, 0.8248, 0.9998], ["Ga", 0.0035, 0.0019, 0.9994], ["Ga", 0.161, 0.3356, 0.9985], ["Ga", 0.3331, 0.6643, 0.998], ["Ga", 0.3297, 0.1733, 0.9977], ["Ga", 0.5029, 0.5033, 0.9995], ["Ga", 0.6683, 0.8385, 0.9976], ["Ga", 0.4968, 0.0052, 0.9984], ["Ga", 0.6646, 0.3338, 0.0079], ["Ga", 0.8343, 0.673, 0.0101], ["Ga", 0.8387, 0.1652, 0.9997], ["N", 0.1607, 0.6571, 0.012], ["N", 0.3276, 0.0013, 0.0115], ["N", 0.1652, 0.1712, 0.0129], ["N", 0.3353, 0.4999, 0.0124], ["N", 0.4993, 0.8374, 0.0115], ["N", 0.4979, 0.3341, 0.0135], ["N", 0.6655, 0.671, 0.0137], ["N", 0.8351, 0.9985, 0.0132], ["N", 0.6687, 0.1679, 0.013], ["N", 0.8304, 0.5026, 0.0151], ["N", 0.0032, 0.836, 0.0146], ["N", 0.996, 0.3357, 0.0132], ["Ga", 0.1663, 0.6646, 0.0515], ["Ga", 0.3327, 0.0007, 0.0514], ["Ga", 0.1665, 0.168, 0.0518], ["Ga", 0.3323, 0.4998, 0.0517], ["Ga", 0.4995, 0.8335, 0.0513], ["Ga", 0.4967, 0.3329, 0.0532], ["Ga", 0.6632, 0.6676, 0.0534], ["Ga", 0.8337, 0.9993, 0.0521], ["Ga", 0.6671, 0.1639, 0.053], ["Ga", 0.8354, 0.4998, 0.0547], ["Ga", 0.004, 0.8374, 0.0539], ["Ga", 0.0001, 0.3338, 0.052], ["N", 0.0, 0.5, 0.0656], ["N", 0.1667, 0.8333, 0.0656], ["N", 0.0, 0.0, 0.0656], ["N", 0.1667, 0.3333, 0.0656], ["N", 0.3333, 0.6667, 0.0656], ["N", 0.3333, 0.1667, 0.0656], ["N", 0.5, 0.5, 0.0656], ["N", 0.6667, 0.8333, 0.0656], ["N", 0.5, 0.0, 0.0656], ["N", 0.6667, 0.3333, 0.0656], ["N", 0.8333, 0.6667, 0.0656], ["N", 0.8333, 0.1667, 0.0656], ["Ga", 0.0, 0.5, 0.1053], ["Ga", 0.1667, 0.8333, 0.1053], ["Ga", 0.0, 0.0, 0.1053], ["Ga", 0.1667, 0.3333, 0.1053], ["Ga", 0.3333, 0.6667, 0.1053], ["Ga", 0.3333, 0.1667, 0.1053], ["Ga", 0.5, 0.5, 0.1053], ["Ga", 0.6667, 0.8333, 0.1053], ["Ga", 0.5, 0.0, 0.1053], ["Ga", 0.6667, 0.3333, 0.1053], ["Ga", 0.8333, 0.6667, 0.1053], ["Ga", 0.8333, 0.1667, 0.1053], ["N", 0.1667, 0.6667, 0.1182], ["N", 0.3333, 1.0, 0.1182], ["N", 0.1667, 0.1667, 0.1182], ["N", 0.3333, 0.5, 0.1182], ["N", 0.5, 0.8333, 0.1182], ["N", 0.5, 0.3333, 0.1182], ["N", 0.6667, 0.6667, 0.1182], ["N", 0.8333, 1.0, 0.1182], ["N", 0.6667, 0.1667, 0.1182], ["N", 0.8333, 0.5, 0.1182], ["N", 0.0, 0.8333, 0.1182], ["N", 1.0, 0.3333, 0.1182], ["Ga", 0.1667, 0.6667, 0.1579], ["Ga", 0.3333, 1.0, 0.1579], ["Ga", 0.1667, 0.1667, 0.1579], ["Ga", 0.3333, 0.5, 0.1579], ["Ga", 0.5, 0.8333, 0.1579], ["Ga", 0.5, 0.3333, 0.1579], ["Ga", 0.6667, 0.6667, 0.1579], ["Ga", 0.8333, 1.0, 0.1579], ["Ga", 0.6667, 0.1667, 0.1579], ["Ga", 0.8333, 0.5, 0.1579], ["Ga", 0.0, 0.8333, 0.1579], ["Ga", 1.0, 0.3333, 0.1579], ["N", 0.0, 0.5, 0.1709], ["N", 0.1667, 0.8333, 0.1709], ["N", 0.0, 0.0, 0.1709], ["N", 0.1667, 0.3333, 0.1709], ["N", 0.3333, 0.6667, 0.1709], ["N", 0.3333, 0.1667, 0.1709], ["N", 0.5, 0.5, 0.1709], ["N", 0.6667, 0.8333, 0.1709], ["N", 0.5, 0.0, 0.1709], ["N", 0.6667, 0.3333, 0.1709], ["N", 0.8333, 0.6667, 0.1709], ["N", 0.8333, 0.1667, 0.1709], ["Ga", 0.0, 0.5, 0.2106], ["Ga", 0.1667, 0.8333, 0.2106], ["Ga", 0.0, 0.0, 0.2106], ["Ga", 0.1667, 0.3333, 0.2106], ["Ga", 0.3333, 0.6667, 0.2106], ["Ga", 0.3333, 0.1667, 0.2106], ["Ga", 0.5, 0.5, 0.2106], ["Ga", 0.6667, 0.8333, 0.2106], ["Ga", 0.5, 0.0, 0.2106], ["Ga", 0.6667, 0.3333, 0.2106], ["Ga", 0.8333, 0.6667, 0.2106], ["Ga", 0.8333, 0.1667, 0.2106], ["N", 0.1667, 0.6667, 0.2235], ["N", 0.3333, 1.0, 0.2235], ["N", 0.1667, 0.1667, 0.2235], ["N", 0.3333, 0.5, 0.2235], ["N", 0.5, 0.8333, 0.2235], ["N", 0.5, 0.3333, 0.2235], ["N", 0.6667, 0.6667, 0.2235], ["N", 0.8333, 1.0, 0.2235], ["N", 0.6667, 0.1667, 0.2235], ["N", 0.8333, 0.5, 0.2235], ["N", 0.0, 0.8333, 0.2235], ["N", 1.0, 0.3333, 0.2235], ["H", 0.3333, 1.0, 0.2442], ["H", 0.1667, 0.1667, 0.2442], ["H", 0.3333, 0.5, 0.2442], ["H", 0.5, 0.8333, 0.2442], ["H", 0.6667, 0.6667, 0.2442], ["H", 0.6667, 0.1667, 0.2442], ["H", 0.8333, 0.5, 0.2442], ["H", 0.0, 0.8333, 0.2442], ["H", 1.0, 0.3333, 0.2442], ["O", 0.5093, 0.0429, 0.962], ["La", 0.0487, 0.6564, 0.8119], ["La", 0.9066, 0.7577, 0.874], ["O", 0.4419, 0.9508, 0.6053], ["O", 0.7001, 0.035, 0.8163], ["O", 0.968, 0.3932, 0.8189], ["La", 0.9085, 0.0063, 0.8099], ["O", 0.6589, 0.0395, 0.6685], ["La", 0.1239, 0.1532, 0.8735], ["O", 0.7879, 0.7581, 0.9138], ["O", 0.5954, 0.553, 0.7399], ["O", 0.3441, 0.3354, 0.8916], ["O", 0.1613, 0.5724, 0.7749], ["La", 0.0209, 0.3334, 0.6342], ["O", 0.0862, 0.9771, 0.9021], ["O", 0.8535, 0.5671, 0.8414], ["O", 0.3416, 0.6502, 0.6072], ["La", 0.6481, 0.6564, 0.6965], ["O", 0.8324, 0.1858, 0.7175], ["O", 0.9656, 0.2206, 0.8863], ["O", 0.2484, 0.5359, 0.9048], ["O", 0.9551, 0.1745, 0.7724], ["O", 0.0177, 0.9794, 0.9634], ["La", 0.489, 0.8134, 0.8099], ["La", 0.868, 0.9912, 0.9334], ["O", 0.1935, 0.6134, 0.8454], ["O", 0.8429, 0.4818, 0.7194], ["O", 0.1486, 0.1893, 0.824], ["O", 0.3077, 0.8509, 0.916], ["O", 0.5242, 0.4971, 0.6063], ["La", 0.6918, 0.2495, 0.6927], ["O", 0.8294, 0.5536, 0.7822], ["La", 0.7312, 0.2698, 0.8149], ["La", 0.2249, 0.991, 0.9385], ["La", 0.6501, 0.5644, 0.8189], ["O", 0.3399, 0.6612, 0.9613], ["O", 0.0143, 0.6335, 0.8959], ["La", 0.8271, 0.7358, 0.7578], ["O", 0.8433, 0.1581, 0.6075], ["Ca", 0.497, 0.8581, 0.9392], ["La", 0.7055, 0.0277, 0.7499], ["O", 0.8383, 0.1516, 0.9633], ["O", 0.6766, 0.8434, 0.6054], ["O", 0.106, 0.8582, 0.8408], ["La", 0.7257, 0.0414, 0.8691], ["O", 0.0323, 0.9439, 0.7749], ["La", 0.3346, 0.9248, 0.7536], ["La", 0.3237, 0.5924, 0.7394], ["La", 0.7557, 0.6005, 0.9429], ["O", 0.3336, 0.1411, 0.7616], ["La", 0.2922, 0.0816, 0.8159], ["O", 0.6443, 0.3135, 0.6076], ["O", 0.4699, 0.6937, 0.6858], ["O", 0.2666, 0.3791, 0.7629], ["Ca", 0.224, 0.758, 0.6177], ["O", 0.9971, 0.1322, 0.6552], ["O", 0.4914, 0.8309, 0.8603], ["O", 0.2103, 0.7505, 0.6606], ["O", 0.6035, 0.5575, 0.864], ["La", 0.1883, 0.4146, 0.8054], ["O", 0.2755, 0.1074, 0.6042], ["O", 0.6632, 0.3941, 0.9193], ["O", 0.1298, 0.7896, 0.9638], ["O", 0.5375, 0.3199, 0.8078], ["O", 0.3784, 0.1019, 0.8593], ["La", 0.0538, 0.5964, 0.6927], ["O", 0.1764, 0.3209, 0.6069], ["La", 0.2809, 0.8487, 0.8701], ["O", 0.4238, 0.5728, 0.8208], ["O", 0.4806, 0.825, 0.7613], ["La", 0.9819, 0.4411, 0.8699], ["La", 0.902, 0.9547, 0.6252], ["O", 0.2489, 0.765, 0.7191], ["La", 0.549, 0.3283, 0.8776], ["O", 0.5177, 0.0478, 0.7217], ["Ca", 0.8335, 0.0238, 0.687], ["La", 0.3306, 0.4126, 0.9374], ["La", 0.5554, 0.3402, 0.7597], ["La", 0.4031, 0.587, 0.8692], ["O", 0.4999, 0.1682, 0.6601], ["O", 0.5992, 0.4989, 0.6596], ["O", 0.147, 0.3526, 0.9624], ["La", 0.1385, 0.6157, 0.9352], ["O", 0.7905, 0.8768, 0.7245], ["O", 0.6811, 0.8344, 0.9612], ["O", 0.877, 0.412, 0.6609], ["O", 0.332, 0.2049, 0.9614], ["La", 0.7892, 0.5192, 0.6311], ["Ca", 0.626, 0.1097, 0.6278], ["La", 0.7113, 0.2228, 0.9397], ["O", 0.5403, 0.5128, 0.9634], ["O", 0.7299, 0.2597, 0.8634], ["La", 0.4159, 0.274, 0.634], ["O", 0.7279, 0.7812, 0.795], ["O", 0.9078, 0.4698, 0.9628], ["La", 0.937, 0.395, 0.7519], ["O", 0.006, 0.5233, 0.6077], ["O", 0.115, 0.4644, 0.7171], ["O", 0.8833, 0.7264, 0.6053], ["O", 0.7753, 0.8193, 0.6591], ["La", 0.5268, 0.6701, 0.634], ["O", 0.6793, 0.0301, 0.9151], ["La", 0.4243, 0.8898, 0.6835], ["O", 0.696, 0.2341, 0.7668], ["O", 0.3305, 0.8982, 0.8021], ["O", 0.8813, 0.9561, 0.8563], ["La", 0.1266, 0.1546, 0.7504]]}, "definitions": "The barrier for holes is the channel's valence edge less the insulator's, and that for electrons is the insulator's conduction edge less the channel's. By our own rule, the glass's valence edge passes over one filled level for every 20 anions, which in oxides usually puts it 0.2 to 0.7 eV under the highest, and with nitrogen can put it further. Its conduction edge passes over up to as many empty levels that are spread over fewer than ten atoms.", "run_times": ["r²SCAN and HSE06 on the channel's crystal (4 atoms): 11 s on 16 vCPUs (Intel Xeon).", "melt, quench and vibrations of the glass with PET-MAD, 6 runs (93 atoms): 1,670 to 1,795 s each on 4 vCPUs (AMD EPYC).", "r²SCAN relaxation of the glass in the DFT code, 6 runs (93 atoms): 299 to 1,258 s each on 16 vCPUs (AMD EPYC, Intel Xeon).", "levels of the glass in the DFT code, once with HSE06 and twice with dielectric-dependent PBE0, 6 runs (93 atoms): 325 to 815 s each on 16 vCPUs (AMD EPYC, Intel Xeon).", "melt and quench of the insulator on the channel with PET-MAD, 10 runs (275 atoms): 1,062 to 3,047 s each on 16 vCPUs (AMD EPYC).", "r²SCAN relaxation of the stack in the DFT code, 10 runs (365 atoms): 482 to 2,438 s each on 16 vCPUs (AMD EPYC, Intel Xeon)."]}